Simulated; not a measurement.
{"formula": "PbTe2", "space_group": "Pa-3", "property": "surface energy and band edges", "of": {"face": "(1 1 1)", "terminations": ["Pb (out of 4 Pb), with 3 Te at 1.76 Å beneath it as cut", "Te, with 3 Pb (out of 4 Pb) at 0.84 Å and Te at 1.68 Å beneath it as cut"]}, "method": {"name": "r²SCAN+rVV10 on a slab", "program": "dft"}, "notes": ["The cut isn't flat, but goes round some atoms.", "The cut breaks 8.8 Pb–Te (3.25 Å) and 1.0 Te–Te (2.76 Å) bonds per nm², for the two new faces together.", "The slab's two sides differ, so its energy and stress are their means, and any pair of numbers is in the order of the terminations.", "The slab is bare and stoichiometric. A learned potential (PET-OMat) chose its cut.", "The values leave out spin–orbit coupling.", "The remaining notes are on the crystal's structure and ground state.", "Without spin–orbit coupling, the gap in r²SCAN+rVV10 of a compound of Pb, Bi or Po can be far wider than the real one, as it is in PbTe and Bi₂Te₃.", "With spin–orbit coupling a gap in r²SCAN+rVV10 is usually too narrow, so it needn't be nearer the real one than the gap without."], "caution": "Some of these results are doubtful; see the notes after them.", "structure": {"cell": {"a": 7.683}, "sites": [["Pb", "4a", 0, 0, 0], ["Te", "8c", 0.3964, 0.3964, 0.3964]], "relaxed_in": "r²SCAN+rVV10", "starting_structure": "a calculated one from the Alexandria database", "slab": {"atoms": 60, "thickness_A": 22.2, "surface_cell": {"a": 10.87, "b": 10.87, "gamma": 60.0}}}, "values": {"mean_surface_energy_J_per_m2": null, "ionisation_energy_eV": null, "electron_affinity_eV": null}, "ground_state": {"method": "r²SCAN+rVV10", "program": "dft", "energy_above_hull_meV_per_atom": 69, "magnetic_order": "none"}, "notes_on_the_results": {"notes": ["As cut, the slab has an electric field inside, from a polar cut or from charge that passes between its sides, and it wasn't relaxed. Another termination of this face needn't have one. Such a field tilts a slab's levels, and makes its energy depend on its thickness. So its figures are unreliable, and none is given as a value.", "The remaining notes are on the crystal's structure and ground state.", "Another structure of this formula, one built by analogy with a form of PbSe₂, in space group I4/mcm, lies 19 meV per atom below the crystal.", "Spin–orbit coupling takes the ground state's density of states at the Fermi level from 0.00 to 0.04 per eV per atom."], "on_the_method": {"known_error": "None applies, since it gives no value."}}, "run_times": {"this_property": ["The learned potential PET-OMat, first guess at the structure, which DFT may not use (12 atoms): 9 s on 4 vCPUs (AMD EPYC).", "The learned potential PET-OMat, screening and relaxations of candidate slabs, 3 runs (at most 128 atoms): from 1.8 min (1 face) to 7.1 min (9 faces) on 16 vCPUs (AMD EPYC), summing to 13 min.", "r²SCAN+rVV10 relaxation in a fixed cell, 11 runs (cell with vacuum): from 21 s (24 atoms, 9 k-points, 5 steps) to 4.0 min (36 atoms, 20 k-points, 10 steps) on 16 vCPUs (AMD EPYC), summing to 18 min.", "r²SCAN+rVV10 single point, 21 runs: from 15 s (24 atoms, 6 k-points, cell with vacuum) to 1.8 min (36 atoms, 40 k-points, cell with vacuum) on 16 vCPUs (AMD EPYC), summing to 15 min.", "r²SCAN+rVV10 single point, 4 runs: from 16 s (12 atoms, 80 k-points) to 28 s (24 atoms, 9 k-points, cell with vacuum) on 4 vCPUs (AMD EPYC), summing to 91 s.", "r²SCAN+rVV10 single point with band energies, 4 runs (cell with vacuum): from 65 s (36 atoms, 12 k-points, bands at 14 k-points) to 2.7 min (60 atoms, 9 k-points, bands at 14 k-points) on 16 vCPUs (AMD EPYC), summing to 6.6 min.", "r²SCAN+rVV10 single point with band energies, 2 runs (12 atoms, bands at 1 k-point): 10 s (32 k-points) and 10 s (54 k-points) on 4 vCPUs (AMD EPYC).", "HSE06 single point with band energies (12 atoms, 32 k-points, bands at 2 k-points): 30 s on 16 vCPUs (AMD EPYC).", "HSE06 single point, 4 runs (cell with vacuum): from 1.7 min (24 atoms, 9 k-points) to 2.1 min (24 atoms, 6 k-points) on 16 vCPUs (AMD EPYC), summing to 7.6 min.", "Together these used 17 vCPU-hours.", "These runs were for 6 cuts of its faces together."]}}